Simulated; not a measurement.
{"formula": "Np2O2BrCl", "space_group": "P4mm", "property": "refractive index and optical absorption", "method": {"name": "r²SCAN by independent particles, moved to HSE06's gap, without excitons, local fields, phonons or spin–orbit coupling", "program": "dft", "known_error": "We have no test on magnets, and in our tests on 54 other crystals with direct gaps over 1.2 eV, it missed the refractive index measured below the gap by 3% on average."}, "notes": ["Spin–orbit coupling, which is left out, splits a partly filled f shell, and may change the gap and this spectrum markedly.", "The onsets share the error of HSE06's gap. We have no test on such magnets, and in our tests on four magnetic dioxides of actinides HSE06 missed the measured gap by 0.3 eV on average.", "Coordinates of k are in the reciprocal axes of the conventional cell.", "The remaining notes are on the crystal's structure and ground state.", "A partly filled 5f shell has several states in r²SCAN, and a calculation can end in one that is up to 0.1 eV per atom above the lowest, with another gap and another ranking of the magnetic orders.", "The ground state's moments on neptunium are the spins alone, without the orbital moments that spin–orbit coupling brings. The real moments on neptunium, and their order, may be quite different, or they may vanish.", "r²SCAN puts the filled 5f levels of neptunium too high and the empty ones too low, so the real gap may be much wider than r²SCAN's, as it was by 1.5 to 2 eV in our tests of three dioxides.", "r²SCAN can choose the wrong magnetic order, or give one to a crystal that really has none."], "caution": "Some of these results are doubtful; see the notes after them.", "values": {"refractive_index_at_long_wavelengths": 2.18, "electronic_permittivity": 4.75, "refractive_index_at_589_nm": 2.29, "refractive_index_at_589_nm_by_polarisation": {"across c": 2.34, "along c": 2.2}, "birefringence_at_long_wavelengths": 0.103, "birefringence_at_589_nm": 0.146, "abbe_number": null, "onset_of_direct_absorption_at_1_per_μm_eV": 2.76, "onset_above_band_gap_eV": 0.39, "onset_of_direct_absorption_at_10_per_μm_eV": 3.0, "direct_absorption_at_589_nm_per_μm": 0, "efficiency_of_an_ideal_solar_cell_0.5_μm_thick_by_direct_absorption_percent": 6.5}, "structure": {"cell": {"a": 4.029, "c": 7.241}, "sites": [["Np", "1a", 0, 0, 0], ["Np", "1b", 0.5, 0.5, 0.339], ["O", "2c", 0.5, 0, 0.1715], ["Br", "1a", 0, 0, 0.5447], ["Cl", "1b", 0.5, 0.5, 0.8224]], "relaxed_in": "r²SCAN", "starting_structure": "a calculated one from the Open Quantum Materials Database"}, "ground_state": {"method": "r²SCAN", "program": "dft", "energy_above_hull_meV_per_atom": 0, "magnetic_order": "ferromagnetic", "kind_of_order_is_decided_in_this_method": false}, "notes_on_the_results": {"notes": ["Every transition is moved up by 1.38 eV, which makes the least direct gap 2.74 eV, as in HSE06. The band gap in HSE06 is 2.37 eV, and without phonons nothing is absorbed between the two.", "The transition across r²SCAN's least direct gap, at a point near k = (0.04, 0, 0), is weak: its Kane energy 2|p|²/m is 0.02 eV, as a mean over polarisations (0.00 across c and 0.05 along c). No transition at that point up to 3.0 eV higher has a mean Kane energy of 1 eV.", "The polarisations' onsets lie close together: their spread, from where one reaches 1 per μm to where all do, is 0.05 eV.", "Up to 10 eV, the mean ε₂, smoothed by 0.1 eV, has peaks of 2.9 at 3.3 eV and 1.5 at 4.8 eV.", "The mean index rises by 0.1483 from 656 to 486 nm, for an Abbe number of 8.7, which doesn't count, since the crystal absorbs at or near those wavelengths.", "Sunlight (AM1.5G) offers 7.9 mA/cm² above the band gap of 2.37 eV, of which a film 500 nm thick on a mirror, with no reflection at its front, absorbs 3.4 by direct transitions. With only the radiative loss of a perfect absorber with that gap, a film's efficiency would be 6.5%. With so indirect a gap a real film also absorbs with a phonon's help, as silicon does, and could be far more efficient. That is as uncertain as the absorption near the edge.", "The shift exceeds the gap that it corrects, so the strength of the absorption near the edge is uncertain. Where that absorption is strong, the index is uncertain too, even at long wavelengths. In a magnet one shift for all transitions is crude, and those within an ion's own shell, which colour many such crystals, are missing. Its magnetic order, with its orbitals, has less symmetry than the given structure, and so adds to any difference between polarisations. Domains, or warmth, would average that part out. With Np, spin–orbit coupling could lower the edge by anything from almost nothing to about 1.2 eV, and no value from this spectrum is corrected for that. If p, d or f levels of Np form a band edge, spin–orbit coupling mixes them, which can brighten a weak or forbidden transition, though not one that parity forbids. r²SCAN misplaces the f levels of Np, so the transitions from or to them are unreliable.", "The order of its spins splits polarisations that the given structure makes alike, so the spread of the onsets is unsure, and the birefringence may owe something to that order.", "The remaining notes are on the crystal's structure and ground state.", "The magnetic order is undecided, since an order that lay near or below parallel spins in rougher runs has no final run on this structure.", "The gap depends on the magnetic order: on the k-points of the final runs in r²SCAN, an order with opposed spins at +3.9 meV per Np has a gap about 0.3 eV wider than the given order's.", "A distortion to a lower symmetry strains the crystal by up to 0.2% and shifts atoms by up to 0.03 Å, which is averaged out in the structure that is given."]}, "run_times": {"this_property": ["HSE06 single point with band energies, 2 runs (6 atoms, 60 k-points, bands at 8 k-points, spin-polarised): 2.7 to 5.1 min each on 16 vCPUs (Intel Xeon).", "PBEsol+U single point, 2 runs (6 atoms, 18 k-points, spin-polarised): 10 to 46 s each on 4 vCPUs (Intel Xeon).", "PBEsol+U search for the lowest filling of the orbitals (6 atoms, 18 k-points, spin-polarised, light settings): 2.2 min on 4 vCPUs (Intel Xeon).", "r²SCAN single point with independent-particle optics, 2 runs (6 atoms, 336 k-points, spin-polarised): 5.1 min (1 k-point for the optics, 34 empty bands) and 19 min (48 empty bands, k·p interpolation between the k-points) on 4 vCPUs (Intel Xeon).", "Together these used 3.9 vCPU-hours."]}}